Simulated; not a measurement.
{"formula": "CaSb2F12", "space_group": "C2", "property": "Mössbauer parameters", "of": {"nucleus": "121Sb"}, "method": {"name": "r²SCAN+rVV10", "program": "dft", "known_error": "In our tests its isomer shifts missed 16 measured ones by 0.5 mm/s on average, and its quadrupole couplings missed 83 measured ones of various elements, three of them Sb's, by 10% in the median."}, "notes": ["The parameters are for atoms at rest. Velocities are for the γ ray of 37.13 keV. The coupling is eQVzz, for the ground level's tabulated quadrupole moment Q of −543 mb (Stone, IAEA, INDC(NDS)-0833, 2021).", "The isomer shift is against InSb, from the density at the nucleus by a straight line that is fitted to the measured shifts of 16 sites. In our tests that line put InSb itself at +0.47 mm/s, and not at zero. How well it ranks similar crystals hasn't been tested.", "Spin–orbit coupling is left out, which can move the gradients at and beside Sb. In our tests it moved some heavy elements' by next to nothing, and Bi's in Bi₂Se₃ by over half.", "The remaining notes are on the crystal's structure and ground state.", "The gap of a halide in r²SCAN+rVV10 is typically 25 to 35% too narrow, by our tests."], "caution": "The crystal's structure or ground state is in some doubt; see the notes after the results.", "structure": {"cell": {"a": 5.096, "b": 8.77, "c": 9.594, "beta": 100.7}, "sites": [["Ca", "2a", 0, 0, 0], ["Sb", "4c", 0.0962, 0.6661, 0.2765], ["F", "4c", 0.0956, 0.5188, 0.8573], ["F", "4c", 0.0995, 0.8121, 0.8574], ["F", "4c", 0.1589, 0.1678, 0.8576], ["F", "4c", 0.1881, 0.6643, 0.6269], ["F", "4c", 0.21, 0.0076, 0.6267], ["F", "4c", 0.2154, 0.3262, 0.6263]], "relaxed_in": "r²SCAN+rVV10", "starting_structure": "a calculated one from the Open Quantum Materials Database"}, "values": {"sites": {"Sb": {"isomer_shift_mm_per_s": 9.82, "quadrupole_coupling_mm_per_s": -2.34, "Vzz_1e21_V_per_m2": 5.35, "asymmetry": 0.25, "Vzz_axis": "at 63° to its shortest bond (to F)"}}}, "ground_state": {"method": "r²SCAN+rVV10", "program": "dft", "energy_above_hull_meV_per_atom": 7, "magnetic_order": "none"}, "notes_on_the_results": {"notes": ["By Löwdin's projections, Sb's valence shell holds 0.88 s and 1.46 p electrons, of which the p orbital along the axis of Vzz holds 0.48 electrons, and the two across it 0.49 each on average. These counts move charge from anions to cations, so they compare only between sites with like neighbours, and to about 0.03 electron. In our tests an imbalance of under 0.2 electron followed the gradient poorly. In a few test crystals an s electron was worth about −19 mm/s of shift, and a p electron +1.", "The remaining notes are on the crystal's structure and ground state.", "The crystal's relaxation began in space group P1 with 15 atoms in the primitive cell, and ended within 0.03 Å of the higher symmetry of space group C2.", "The crystal lies 7 meV per atom above another structure of this formula, one built by analogy with a form of MnSb₂F₁₂, in space group P-1."]}, "run_times": {"this_property": ["r²SCAN+rVV10 single point with electric field gradients (15 atoms, 224 k-points): 17 s on 16 vCPUs (AMD EPYC).", "r²SCAN+rVV10 single point (15 atoms, 224 k-points): 20 s on 16 vCPUs (AMD EPYC).", "Together these used 9.9 vCPU-minutes."]}}